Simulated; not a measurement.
{"formula": "La2Rh2Ga", "space_group": "Cmce", "property": "phonon-limited electrical resistivity", "method": {"name": "Harmonic phonons and their coupling to the electrons by linear response in r²SCAN, without spin–orbit coupling, and then the Boltzmann equation, whose result our own script scales to the converged plasma energy", "program": "dft", "known_error": "In our tests it gave 0.35 to 1.6 times the measured resistivities of 37 compounds, and typically 0.85 times."}, "notes": ["The mesh of phonons stands for a supercell 12 Å wide. The electrons' smearing of 0.4 eV, with which the phonons were calculated, can hide a weak charge-density wave. For the sums over the Fermi surface, the phonons and their coupling were interpolated onto a much denser mesh.", "The resistivity that is given without an axis is the inverse of the conductivity's mean over directions, the mean free path is a mean too, and the plasma energy a root mean square.", "In our tests on 20 superconductors, λ in r²SCAN was typically 1.5 times the value inferred from experiment."], "caution": "Some of these results are doubtful; see the notes after them.", "values": {"resistivity_300K_microohm_cm": 160, "resistivity_by_axis_300K_microohm_cm": {"a": 140, "b": 220, "c": 140}, "resistivity_rise_300K_percent_per_K": 0.34, "resistivity_77K_microohm_cm": 36, "resistivity_of_8nm_wire_along_best_of_three_axes_300K_microohm_cm": 150, "current_weighted_mean_free_path_300K_nm": 1.3, "drude_lifetime_300K_fs": 2.9, "electronic_thermal_conductivity_by_wiedemann_franz_300K_W_per_m_K": 4.6, "plasma_energy_eV": 3.2, "plasma_energy_by_axis_eV": {"a": 3.3, "b": 2.8, "c": 3.6}, "root_mean_square_fermi_speed_1e6_m_per_s": 0.32, "states_of_both_spins_at_fermi_level_per_eV_per_atom": 0.83, "electron_phonon_coupling_lambda": 1.48, "transport_electron_phonon_coupling": 1.41, "phonon_energy_below_which_half_of_the_transport_coupling_lies_meV": 6.9, "phonon_energy_below_which_half_of_the_resistivity_at_77K_lies_meV": 6.6}, "structure": {"cell": {"a": 5.98, "b": 10.151, "c": 7.257}, "sites": [["La", "8f", 0, 0.1613, 0.4086], ["Rh", "8e", 0.25, 0.4014, 0.25], ["Ga", "4a", 0, 0, 0]], "relaxed_in": "r²SCAN", "starting_structure": "a calculated one from the Open Quantum Materials Database"}, "ground_state": {"method": "r²SCAN", "program": "dft", "energy_above_hull_meV_per_atom": 20, "magnetic_order": "none"}, "notes_on_the_results": {"notes": ["The values aren't for the structure given, but for the one to which it relaxes again in r²SCAN, where its volume is 0.1% larger and its cell's proportions change by 3%.", "In μΩ cm, the resistivity is 1207 times the transport coupling, λ_tr, over the square of the plasma energy in eV, times 0.99 for how fully 300 K excites the phonons, and times 0.98 for the rest: the current favours the states that scatter least, and the bands change within kT of the Fermi level. The rise with temperature and the value at 77 K are by Ziman's formula, which at 77 K lay 10 to 80% above the full Boltzmann equation in our tests.", "The mean free path is so short that a real crystal's resistivity would begin to saturate, below the value given. The wire is a square one along c, the best of three directions at right angles, whose walls scatter every electron diffusely. Wires in other directions may differ: in our two tests on cubic metals, they gave up to 7% more in NiAl, and about twice as much in ReO₃.", "The mean free path isn't scaled to the converged plasma energy, and its convergence with the mesh for the Fermi surface wasn't checked. With an eighth of the points on the mesh for the Fermi surface, the resistivity comes out within 1%, and the wire's differs by under 1%. The full mesh's density of states is within 3% of the converged one. The phonons' own mesh wasn't refined. At q = (0, 0, 0.5), q = (0, 1, 0.5) and q = (0.5, 0.5, 0) in the reciprocal axes of the cell that is given, where a distortion would double the primitive cell, the phonons are merely interpolated, so an instability there could be missed.", "Its λ is over 1.3, and one so large is often overstated. In our test, three compounds with one got about two to four times the λ that measurements give. The resistivity rises with λ.", "The remaining notes are on the crystal's structure and ground state.", "Another structure of this formula, one from Alexandria in space group C2/c, lies 18 meV per atom below the crystal."]}, "run_times": {"this_property": ["r²SCAN single point, 2 runs (10 atoms): 8 s (48 k-points) and 29 s (480 k-points) on 4 vCPUs (AMD EPYC).", "r²SCAN relaxation (10 atoms, 180 k-points, 7 steps): 18 s on 16 vCPUs (AMD EPYC).", "r²SCAN DFPT electron–phonon coupling with its ground state, Boltzmann resistivity and Eliashberg equations (10 atoms, 216 k-points, 8-point q-mesh, 4,096-point fine k- and q-mesh): 43 min on 60 vCPUs (Intel Xeon).", "Together these used 43 vCPU-hours."]}}